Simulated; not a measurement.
{"formula": "MgFeTi4O10", "space_group": "Amm2", "property": "infrared spectrum", "method": {"name": "r²SCAN+U (U = 2.5 eV on Fe and 1.4 eV on Ti), from the harmonic vibrations at Γ and the Born charges, with those charges from Berry phases, and with the electronic permittivity in HSE06", "program": "dft", "known_error": "In our tests of r²SCAN on 200 measured infrared and Raman lines of 41 crystals, half of the frequencies were within 1.6% and nine in ten within 7%, soft ones worst, but no intensity was compared with a measurement; none of those tests was on a magnet."}, "notes": ["In our tests HSE06's electronic permittivity was 5% below the measured one in MnO, and 7 to 25% below PBEsol+U's in four oxides.", "By symmetry, the optical modes are 6A2, seen in Raman spectra alone; and 15A1 + 15B1 + 9B2, seen in both Raman and infrared spectra.", "Only a few kinds of bond are examined in naming a mode's motion, so it may also stretch others.", "The magnetic order has less symmetry than the atoms, and the modes are averaged over its domains, so any splitting that it causes is left out.", "The lines are at their harmonic, transverse frequencies. Stability away from Γ wasn't calculated. Intensities are areas, averaged over directions and for a mole of the formula as it's written. A relative one has the largest as 100, and is null where symmetry forbids the line. Brackets give the direction of the field that is absorbed. Only the main shares of the kinetic energy are given.", "The remaining notes are on the crystal's structure and ground state.", "In our tests on oxides, the gap in r²SCAN with a U missed measured ones by 0.5 eV on average, and was about as often too wide as too narrow.", "r²SCAN+U can choose the wrong magnetic order, or give one to a crystal that really has none."], "values": {"infrared_active_lines": 39, "strongest_line_cm-1": 392, "its_intensity_km_per_mol": 4519, "total_intensity_km_per_mol": 22905, "highest_polar_longitudinal_frequency_cm-1": 885, "lines": [{"frequency_cm-1": 111, "symmetry": "A2", "relative_intensity": null, "raman_active": true, "kinetic_energy": "Ti 66%, O 34%"}, {"frequency_cm-1": 115, "symmetry": "B1 (∥ a)", "relative_intensity": 0, "raman_active": true, "kinetic_energy": "Ti 60%, O 35%"}, {"frequency_cm-1": 141, "symmetry": "B2 (∥ b)", "relative_intensity": 0, "raman_active": true, "kinetic_energy": "Fe 66%, Ti 19%"}, {"frequency_cm-1": 162, "symmetry": "A2", "relative_intensity": null, "raman_active": true, "kinetic_energy": "O 74%, Ti 26%"}, {"frequency_cm-1": 167, "symmetry": "B2 (∥ b)", "relative_intensity": 0, "raman_active": true, "kinetic_energy": "O 53%, Ti 36%"}, {"frequency_cm-1": 181, "symmetry": "A1 (∥ c)", "relative_intensity": 0, "raman_active": true, "kinetic_energy": "Fe 47%, O 22%, Ti 18%"}, {"frequency_cm-1": 190, "symmetry": "B1 (∥ a)", "relative_intensity": 4, "raman_active": true, "kinetic_energy": "Ti 63%, Fe 28%"}, {"frequency_cm-1": 205, "symmetry": "B2 (∥ b)", "relative_intensity": 0, "raman_active": true, "kinetic_energy": "O 51%, Ti 41%"}, {"frequency_cm-1": 205, "symmetry": "A2", "relative_intensity": null, "raman_active": true, "kinetic_energy": "Ti 72%, O 28%"}, {"frequency_cm-1": 220, "symmetry": "A1 (∥ c)", "relative_intensity": 1, "raman_active": true, "kinetic_energy": "Ti 51%, O 48%"}, {"frequency_cm-1": 221, "symmetry": "B1 (∥ a)", "relative_intensity": 11, "raman_active": true, "kinetic_energy": "Fe 39%, O 35%, Ti 25%"}, {"frequency_cm-1": 257, "symmetry": "B2 (∥ b)", "relative_intensity": 7, "raman_active": true, "kinetic_energy": "Mg 58%, Ti 27%"}, {"frequency_cm-1": 265, "symmetry": "B1 (∥ a)", "relative_intensity": 72, "raman_active": true, "kinetic_energy": "O 61%, Ti 36%", "motion": "stretches Ti–O"}, {"frequency_cm-1": 275, "symmetry": "A1 (∥ c)", "relative_intensity": 0, "raman_active": true, "kinetic_energy": "Ti 85%"}, {"frequency_cm-1": 280, "symmetry": "A2", "relative_intensity": null, "raman_active": true, "kinetic_energy": "O 77%, Ti 23%"}, {"frequency_cm-1": 284, "symmetry": "B1 (∥ a)", "relative_intensity": 3, "raman_active": true, "kinetic_energy": "O 77%, Mg 16%"}, {"frequency_cm-1": 285, "symmetry": "A1 (∥ c)", "relative_intensity": 21, "raman_active": true, "kinetic_energy": "O 56%, Fe 21%"}, {"frequency_cm-1": 289, "symmetry": "B2 (∥ b)", "relative_intensity": 20, "raman_active": true, "kinetic_energy": "O 82%, Ti 18%"}, {"frequency_cm-1": 290, "symmetry": "B1 (∥ a)", "relative_intensity": 3, "raman_active": true, "kinetic_energy": "O 62%, Ti 32%"}, {"frequency_cm-1": 316, "symmetry": "A1 (∥ c)", "relative_intensity": 27, "raman_active": true, "kinetic_energy": "O 84%"}, {"frequency_cm-1": 329, "symmetry": "A1 (∥ c)", "relative_intensity": 28, "raman_active": true, "kinetic_energy": "O 51%, Ti 30%, Mg 15%"}, {"frequency_cm-1": 341, "symmetry": "A1 (∥ c)", "relative_intensity": 1, "raman_active": true, "kinetic_energy": "O 86%"}, {"frequency_cm-1": 352, "symmetry": "B1 (∥ a)", "relative_intensity": 2, "raman_active": true, "kinetic_energy": "Mg 33%, O 29%, Ti 29%"}, {"frequency_cm-1": 375, "symmetry": "A1 (∥ c)", "relative_intensity": 1, "raman_active": true, "kinetic_energy": "O 72%, Mg 23%"}, {"frequency_cm-1": 384, "symmetry": "B1 (∥ a)", "relative_intensity": 1, "raman_active": true, "kinetic_energy": "O 52%, Mg 28%, Ti 18%"}, {"frequency_cm-1": 392, "symmetry": "B2 (∥ b)", "relative_intensity": 100, "raman_active": true, "kinetic_energy": "O 82%", "motion": "stretches Ti–O"}, {"frequency_cm-1": 424, "symmetry": "A1 (∥ c)", "relative_intensity": 8, "raman_active": true, "kinetic_energy": "O 62%, Ti 21%, Mg 17%"}, {"frequency_cm-1": 439, "symmetry": "A1 (∥ c)", "relative_intensity": 23, "raman_active": true, "kinetic_energy": "O 79%, Ti 21%"}, {"frequency_cm-1": 444, "symmetry": "B1 (∥ a)", "relative_intensity": 32, "raman_active": true, "kinetic_energy": "O 85%", "motion": "stretches Ti–O"}, {"frequency_cm-1": 451, "symmetry": "B2 (∥ b)", "relative_intensity": 44, "raman_active": true, "kinetic_energy": "O 79%, Mg 17%"}, {"frequency_cm-1": 459, "symmetry": "B1 (∥ a)", "relative_intensity": 6, "raman_active": true, "kinetic_energy": "O 96%", "motion": "stretches Ti–O"}, {"frequency_cm-1": 467, "symmetry": "A2", "relative_intensity": null, "raman_active": true, "kinetic_energy": "O 90%", "motion": "stretches Ti–O"}, {"frequency_cm-1": 491, "symmetry": "A1 (∥ c)", "relative_intensity": 0, "raman_active": true, "kinetic_energy": "O 98%", "motion": "stretches Ti–O"}, {"frequency_cm-1": 492, "symmetry": "B1 (∥ a)", "relative_intensity": 2, "raman_active": true, "kinetic_energy": "O 64%, Ti 35%"}, {"frequency_cm-1": 516, "symmetry": "A1 (∥ c)", "relative_intensity": 0, "raman_active": true, "kinetic_energy": "Ti 54%, O 42%"}, {"frequency_cm-1": 530, "symmetry": "B2 (∥ b)", "relative_intensity": 27, "raman_active": true, "kinetic_energy": "O 92%", "motion": "stretches Ti–O"}, {"frequency_cm-1": 563, "symmetry": "B1 (∥ a)", "relative_intensity": 0, "raman_active": true, "kinetic_energy": "O 93%", "motion": "stretches Ti–O"}, {"frequency_cm-1": 611, "symmetry": "A2", "relative_intensity": null, "raman_active": true, "kinetic_energy": "O 98%", "motion": "stretches Ti–O"}, {"frequency_cm-1": 626, "symmetry": "B2 (∥ b)", "relative_intensity": 0, "raman_active": true, "kinetic_energy": "O 98%", "motion": "stretches Ti–O"}, {"frequency_cm-1": 627, "symmetry": "B1 (∥ a)", "relative_intensity": 1, "raman_active": true, "kinetic_energy": "O 86%", "motion": "stretches Ti–O"}, {"frequency_cm-1": 641, "symmetry": "A1 (∥ c)", "relative_intensity": 7, "raman_active": true, "kinetic_energy": "O 74%, Ti 25%", "motion": "stretches Ti–O"}, {"frequency_cm-1": 710, "symmetry": "B1 (∥ a)", "relative_intensity": 5, "raman_active": true, "kinetic_energy": "O 91%", "motion": "stretches Ti–O"}, {"frequency_cm-1": 740, "symmetry": "A1 (∥ c)", "relative_intensity": 40, "raman_active": true, "kinetic_energy": "O 87%", "motion": "stretches Ti–O"}, {"frequency_cm-1": 764, "symmetry": "B1 (∥ a)", "relative_intensity": 1, "raman_active": true, "kinetic_energy": "O 90%", "motion": "stretches Ti–O"}, {"frequency_cm-1": 780, "symmetry": "A1 (∥ c)", "relative_intensity": 6, "raman_active": true, "kinetic_energy": "O 90%", "motion": "stretches Ti–O"}]}, "structure": {"cell": {"a": 10.076, "b": 3.738, "c": 9.78}, "sites": [["Mg", "2a", 0, 0, 0], ["Fe", "2b", 0.5, 0, 0.3873], ["Ti", "4c", 0.1814, 0, 0.3276], ["Ti", "4c", 0.3149, 0, 0.0607], ["O", "2a", 0, 0, 0.4122], ["O", "2b", 0.5, 0, 0.9891], ["O", "4c", 0.1363, 0, 0.1487], ["O", "4c", 0.1868, 0, 0.8817], ["O", "4c", 0.3074, 0, 0.5085], ["O", "4c", 0.3605, 0, 0.241]], "relaxed_in": "r²SCAN+U (U = 2.5 eV on Fe and 1.4 eV on Ti)", "starting_structure": "a calculated one from the Materials Project"}, "ground_state": {"method": "r²SCAN+U", "program": "dft", "energy_above_hull_meV_per_atom": 1, "magnetic_order": "antiferromagnetic"}, "notes_on_the_results": {"notes": ["The Born charges, as means over directions and each element's atoms, are 2.32 for Mg, 2.18 for Fe, 5.32 for Ti and −2.58 for O. A line's dipole needn't follow from the mean Born charges, since their principal values run from 1.80 to 2.75 for Mg, from 1.76 to 2.56 for Fe and from −4.74 to −0.91 for O."]}, "run_times": {"this_property": ["r²SCAN+U finite-difference Γ-point phonons with their ground state (32 atoms, 81 k-points, spin-polarised): 41 min on 16 vCPUs (AMD EPYC).", "r²SCAN+U single point with Berry-phase polarisation, 53 runs (32 atoms, 7×7×7 k-mesh, spin-polarised): 95 s to 5.5 min each on 16 vCPUs, summing to 3.7 h.", "HSE06 single point (32 atoms, 36 k-points, spin-polarised): 18 min on 16 vCPUs (AMD EPYC).", "HSE06 DFPT permittivity and Born charges with their ground state (32 atoms, 36 k-points, further k-points of its own for the field's response, spin-polarised): 30 min on 32 vCPUs (Intel Xeon).", "Together these used 90 vCPU-hours."]}}